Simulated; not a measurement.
{"material": "amorphous InGaZnO₄", "defect": "Ir in place of Ga", "method": "These results are calculated by density functional theory, in the hybrid HSE06 unless a key names another functional. The film is modelled by 6 periodic cells, with no surface, which were chosen from 8 for a low energy and a wide gap. First the learned potential PET-MAD-S 1.6 quenched them from the melt at about 60 K/ps, with springs to keep hot anions from pairing. r²SCAN then aged each by keeping whichever of over 100 local disturbances lowered it, and r²SCAN+rVV10 relaxed it to zero stress. Plain r²SCAN then relaxed its atoms once more. Each site is a random Ga atom of a cell. The film only relaxes about the defect, and isn't melted or annealed with it, so an impurity that was there during growth may be bonded otherwise. Our plane-wave PAW DFT code relaxed each charge at fixed volume and spin, first in r²SCAN (500 eV) from distorted starts and from the neighbouring charges' structures, and then in HSE06 (450 eV) from the best of those, at the k-point (¼, ¼, ¼), with Γ too for the band edges. Spin–orbit coupling and zero-point motion are left out. Charged cells have Kumagai and Oba's correction, and vertical levels that of Gake et al., both in our own code, with the film's dielectric constants from perturbation theory in r²SCAN, at Γ in one to three of its cells.", "known_error": "In our tests, mostly on vacancies, H and main-group guests in oxides and nitrides, a site's thermodynamic level in HSE06 moved by 0.05 eV in VASP at the same structures (root mean square), by 0.2 in a cell four times as large, and by 0.2 with 60% more starts, which moved a mean of six sites by 0.1. Most hardly moved, and a few by 1 eV or more. Those starts moved HSE06's vertical levels by 0.4 eV, and formation energies in both HSE06 and r²SCAN by 0.2, apart from two sites in Si₃N₄. Where we compared them, HSE06's gaps of such cells lay from about 1.5 eV under measured ones (SiO₂ and AlN) to about 1 over (Nb₂O₅), so whether a level near an edge is in a real film's gap isn't settled.", "check_against_measurements": "In HSE06, eleven vertical levels in amorphous oxides were 0.9 eV from measured absorption, photoemission and detrapping energies (root mean square), which misses our bar of 0.6, though an absorption also has the attraction that these leave out. The error in a change was 1.2 eV, against 2.1 for predicting none. HSE06's thermodynamic levels in two silicate glasses failed against redox potentials in melts: under 80% of pairs were in order, and changes were worse than predicting none. A melt compensates each charge and these cells don't, and the errors follow the defect's charge, by about 1 eV for each unit.", "definitions": "A level is the Fermi level at which two relaxed charges are equal in energy, whatever barrier lies between them. A vertical level keeps the atoms of its first charge, and has no attraction between electron and hole. Each method's edges are its own highest filled and lowest empty levels of the same cell with nothing added. They can be tail states, and they and the film's own traps can lie on the miscoordinated atoms that a fast quench leaves. U is the level at which a charge gains an electron less that at which it loses one. It is given only at sites where every carrier is on or beside the defect, and the spin on the Ir changes in both steps with no bond between anions made or broken, so its mean needn't be the difference of the mean levels. A carrier counts as spread if under about half of it lies in a sphere of 15 atoms' volume. So small a cell can't hold a shallow, hydrogen-like state. A state with no unpaired electron is spin-restricted. Each method has its own state of each charge, which is the lowest that it found, except that one with a spread carrier has to be 0.7 eV lower to count, and one with a carrier trapped elsewhere 0.5 eV. Charges that weren't tried can be lower, as the film itself can trap further carriers. A bond is any contact within 0.45 Å of the covalent radii's sum that no third atom bridges at over 80°. Formation energies have the Fermi level at the method's own valence edge, and exchange atoms with fcc Ir and α-Ga. They leave out what the glass itself gained, where undoing the defect shows a gain. If the Ir held all the change, its formal valence would be the charge plus 3. An atom's spin or share is that in its Voronoi cell.", "charges_tried": ["+2", "+1", "0", "−1", "−2"], "site": "4 of 6", "place_angstrom": [9.83, 1.01, 4.79], "bonds_of_the_Ga_that_was_there_in_r2scan": "O at 1.92, O at 1.94, O at 2.00, O at 2.00, O at 2.11, O at 2.25 Å", "the_host_cells_atoms_by_number_of_bonds_in_r2scan": {"Ga": {"4": 9, "5": 5, "6": 1}, "In": {"5": 5, "6": 10}, "O": {"3": 24, "4": 36}, "Zn": {"4": 11, "5": 4}}, "structure_before_relaxing_made_from_the_r2scan_host": {"lattice_angstrom": [[10.903, -0.011, -0.027], [-0.012, 10.698, -0.102], [-0.027, -0.1, 10.955]], "positions_angstrom": {"Ga1": [5.69, 5.49, 4.15], "Ga2": [9.52, 4.23, 11.1], "Ga3": [4.11, -0.54, 3.29], "Ga4": [3.78, 9.61, 0.17], "Ga5": [2.34, 6.7, 9.95], "Ga6": [9.78, 8.36, 5.24], "Ga7": [8.16, 7.44, -0.08], "Ga8": [10.02, 4.22, 5.88], "Ga9": [1.46, 1.82, 6.13], "Ga10": [1.55, 4.39, 7.52], "Ga11": [-0.01, 6.71, 0.47], "Ga12": [7.14, 2.9, 5.71], "Ga13": [5.01, 8.21, 5.47], "Ga14": [5.27, 1.11, 8.09], "In15": [8.59, 1.51, 8.51], "In16": [2.72, 9.09, 8.07], "In17": [6.26, 4.55, 12.26], "In18": [7.21, 10.22, 10.59], "In19": [3.75, 6.66, 1.92], "In20": [1.58, 0.93, 1.96], "In21": [7.14, 10.53, 5.3], "In22": [9.68, 1.56, 0.81], "In23": [7.26, 4.57, 8.95], "In24": [11.16, 9.44, 10.3], "In25": [0.88, 8.36, 2.6], "In26": [9.12, 5.59, 3.28], "In27": [4.13, 5.8, 7.1], "In28": [4.2, 4.17, -1.23], "In29": [3.87, 2.98, 3.33], "O30": [9.85, 7.59, 10.16], "O31": [3.21, 2.49, 10.66], "O32": [10.76, 5.06, 7.33], "O33": [8.02, 0.63, 1.49], "O34": [9.54, 3.87, 1.92], "O35": [7.96, 1.67, 4.49], "O36": [6.08, 3.6, 10.45], "O37": [9.01, 0.54, 6.68], "O38": [3.69, 0.23, 8.37], "O39": [5.23, 7.38, 3.78], "O40": [9.3, 10.7, 9.89], "O41": [10.69, 9.85, 1.39], "O42": [1.63, 2.57, 7.81], "O43": [3.7, 7.79, 6.78], "O44": [4.45, 4.93, 2.85], "O45": [3.91, 9.66, 4.97], "O46": [2.21, 10.51, 0.02], "O47": [7.72, 8.63, 1.25], "O48": [5.56, 3.63, 4.93], "O49": [2.52, 4.99, 6.0], "O50": [9.61, 8.48, 7.1], "O51": [2.04, 9.99, 3.12], "O52": [8.32, 4.37, 5.25], "O53": [5.74, 2.71, 2.07], "O54": [2.07, 6.73, 3.03], "O55": [0.3, 5.04, -0.19], "O56": [-0.04, 4.95, 4.36], "O57": [3.71, 8.11, 9.82], "O58": [3.05, 5.4, 11.16], "O59": [10.59, 1.43, 3.07], "O60": [8.25, 6.23, 7.98], "O61": [0.65, 8.06, 4.85], "O62": [8.11, 5.48, 10.88], "O63": [6.79, 0.59, 8.94], "O64": [1.24, 7.59, 8.7], "O65": [5.65, 6.68, 0.85], "O66": [0.68, 2.01, 0.3], "O67": [3.73, 1.06, 2.41], "O68": [1.96, 3.17, 2.44], "O69": [5.79, 6.15, 5.9], "O70": [6.55, 8.85, 6.33], "O71": [7.79, 3.18, 7.49], "O72": [5.41, 5.67, 8.77], "O73": [10.7, 2.55, 5.58], "O74": [2.7, 5.26, 8.66], "O75": [1.02, 10.36, 8.58], "O76": [4.71, 2.93, 8.02], "O77": [8.9, 2.84, 10.13], "O78": [7.13, 5.43, 2.98], "O79": [0.73, 0.15, 5.84], "O80": [7.06, 8.27, 9.62], "O81": [9.15, 9.87, 4.26], "O82": [2.93, 2.13, 5.09], "O83": [6.08, 10.27, 3.39], "O84": [8.66, 7.05, 4.75], "O85": [10.09, 7.01, 2.05], "O86": [5.94, 1.32, 6.31], "O87": [4.17, 8.82, 1.79], "O88": [1.47, 7.77, 0.44], "O89": [5.23, 10.69, 0.02], "Zn90": [7.69, 8.19, 7.76], "Zn91": [10.29, 6.86, 8.16], "Zn92": [1.55, 6.1, 4.72], "Zn93": [0.2, 3.35, 3.21], "Zn94": [1.78, 3.77, 0.58], "Zn95": [10.51, 10.23, 7.29], "Zn96": [5.43, 7.18, 9.97], "Zn97": [4.33, 2.7, 6.2], "Zn98": [8.96, 9.74, 2.29], "Zn99": [1.98, 9.57, 5.04], "Zn100": [7.74, 6.07, 6.13], "Zn101": [6.83, 1.35, 2.84], "Zn102": [2.18, 1.23, 9.48], "Zn103": [4.72, 1.74, 0.7], "Zn104": [6.16, 8.3, 2.34], "Ir105": [9.83, 1.01, 4.79]}}, "gap_in_hse06_ev": 2.78, "gap_in_r2scan_ev": 1.63, "levels": [{"charges": "+2/+1", "above_valence_edge_in_hse06_ev": 1.41, "below_conduction_edge_in_hse06_ev": 1.38, "above_valence_edge_in_r2scan_ev": 0.73}, {"charges": "+1/0", "above_valence_edge_in_hse06_ev": 2.09, "below_conduction_edge_in_hse06_ev": 0.69, "above_valence_edge_in_r2scan_ev": 1.37}, {"charges": "0/−1", "above_valence_edge_in_hse06_ev": 3.98, "below_conduction_edge_in_hse06_ev": -1.2, "above_valence_edge_in_r2scan_ev": 3.06, "notes_on_hse06": ["Here it lies above the conduction edge, so charge −1 is at best metastable."]}, {"charges": "−1/−2", "above_valence_edge_in_hse06_ev": 3.52, "below_conduction_edge_in_hse06_ev": -0.74, "above_valence_edge_in_r2scan_ev": 2.57, "notes_on_hse06": ["Here it lies above the conduction edge, so charge −2 is at best metastable."]}, {"charges": "0/−2", "above_valence_edge_in_hse06_ev": 3.75, "below_conduction_edge_in_hse06_ev": -0.97, "above_valence_edge_in_r2scan_ev": 2.81, "notes_on_hse06": ["Here it lies above the conduction edge, so charge −2 is at best metastable."]}], "vertical_levels": [{"from_charge": "+2", "to_charge": "+1", "above_valence_edge_in_hse06_ev": 2.32, "below_conduction_edge_in_hse06_ev": 0.47}, {"from_charge": "+1", "to_charge": "+2", "above_valence_edge_in_hse06_ev": 0.49, "below_conduction_edge_in_hse06_ev": 2.29}, {"from_charge": "+1", "to_charge": "0", "above_valence_edge_in_hse06_ev": 3.1, "below_conduction_edge_in_hse06_ev": -0.32, "notes_on_hse06": ["Here it lies within the conduction band."]}, {"from_charge": "0", "to_charge": "+1", "above_valence_edge_in_hse06_ev": 1.11, "below_conduction_edge_in_hse06_ev": 1.67}, {"from_charge": "−1", "to_charge": "0", "above_valence_edge_in_hse06_ev": 1.91, "below_conduction_edge_in_hse06_ev": 0.87}, {"from_charge": "−2", "to_charge": "−1", "above_valence_edge_in_hse06_ev": 2.39, "below_conduction_edge_in_hse06_ev": 0.39}], "u_by_charge_in_hse06_ev": {"+1": 0.68, "0": 1.89, "−1": -0.46}, "states_in_hse06": [{"charge": "+2", "unpaired_electrons": 2, "carriers": "on or beside the defect", "lowest_of_the_charges_tried_at_fermi_levels": "below 1.41 eV", "formation_energy_in_r2scan_ev": 1.83, "correction_included_in_hse06_ev": 0.78, "bonds_of_the_added_Ir": "O at 1.81, O at 1.96, O at 1.97, O at 2.02, O at 2.03, O at 2.03 Å", "atoms_with_most_spin": [{"atom": "Ir105", "spin": 1.1}, {"atom": "O59", "spin": 0.57, "from_the_added_atom_angstrom": 1.8, "bonds": "Ir at 1.81, Zn at 2.14 Å"}, {"atom": "O37", "spin": 0.12, "from_the_added_atom_angstrom": 2.0, "bonds": "Ir at 1.96, Zn at 1.99, In at 2.14 Å"}], "unpaired_electrons_tried_in_either_method": [0, 2, 4], "starts": {"HSE06": 1, "r²SCAN": 14}, "largest_force_ev_per_angstrom": 0.043, "relaxed_positions_of_atoms_that_moved_over_0.15_angstrom": {"In15": [8.46, 1.59, 8.46], "In20": [1.69, 0.94, 1.85], "In21": [6.98, 10.51, 5.2], "In22": [9.77, 1.26, 0.41], "In24": [11.34, 9.26, 10.27], "O33": [8.11, 0.59, 1.35], "O40": [9.31, 10.62, 9.57], "O41": [10.68, 10.0, 1.25], "O59": [10.6, 1.43, 3.38], "O73": [10.66, 2.58, 5.78], "Zn93": [0.24, 3.48, 3.11], "Zn95": [10.35, 10.19, 7.62], "Zn101": [6.93, 1.33, 2.71], "Ir105": [9.87, 0.97, 4.97]}}, {"charge": "+1", "unpaired_electrons": 1, "carriers": "on or beside the defect", "lowest_of_the_charges_tried_at_fermi_levels": "above 1.41 eV and below 2.09 eV", "formation_energy_in_r2scan_ev": 2.56, "correction_included_in_hse06_ev": 0.25, "bonds_of_the_added_Ir": "O at 1.92, O at 2.00, O at 2.03, O at 2.03, O at 2.04, O at 2.07 Å", "atoms_with_most_spin": [{"atom": "Ir105", "spin": 0.62}, {"atom": "O59", "spin": 0.24, "from_the_added_atom_angstrom": 1.9, "bonds": "Ir at 1.92, Zn at 2.00, In at 2.35 Å"}], "unpaired_electrons_tried_in_either_method": [1, 3, 5], "starts": {"HSE06": 1, "r²SCAN": 11}, "largest_force_ev_per_angstrom": 0.024, "relaxed_positions_of_atoms_that_moved_over_0.15_angstrom": {"In22": [9.75, 1.32, 0.54], "In24": [11.27, 9.31, 10.26], "O40": [9.32, 10.62, 9.7], "O59": [10.64, 1.43, 3.23], "Zn95": [10.44, 10.2, 7.45]}}, {"charge": "0", "unpaired_electrons": 0, "carriers": "on or beside the defect", "lowest_of_the_charges_tried_at_fermi_levels": "above 2.09 eV", "formation_energy_in_r2scan_ev": 3.93, "bonds_of_the_added_Ir": "O at 2.02, O at 2.06, O at 2.08, O at 2.08, O at 2.09, O at 2.12 Å", "unpaired_electrons_tried_in_either_method": [0, 2, 4], "starts": {"HSE06": 1, "r²SCAN": 13}, "largest_force_ev_per_angstrom": 0.026, "relaxed_positions_of_atoms_that_moved_over_0.15_angstrom": {"O73": [10.81, 2.63, 5.48], "O81": [8.99, 9.82, 4.29]}}, {"charge": "−1", "unpaired_electrons": 1, "carriers": "on or beside the defect", "formation_energy_in_r2scan_ev": 6.99, "correction_included_in_hse06_ev": -0.01, "bonds_of_the_added_Ir": "O at 2.03, O at 2.08, O at 2.10, O at 2.11, O at 2.29 Å", "atoms_with_most_spin": [{"atom": "Ir105", "spin": 0.72}, {"atom": "O35", "spin": 0.11, "from_the_added_atom_angstrom": 2.3, "bonds": "Ga at 1.86, Zn at 1.98, In at 2.12, Ir at 2.29 Å"}], "other_minima": [{"uncorrected_energy_over_this_in_hse06_ev": -0.4, "unpaired_electrons": 1, "carriers": "some spread over the cell"}, {"uncorrected_energy_over_this_in_hse06_ev": 0.84, "unpaired_electrons": 3, "carriers": "some away from the defect"}], "unpaired_electrons_tried_in_either_method": [1, 3], "starts": {"HSE06": 3, "r²SCAN": 14}, "largest_force_ev_per_angstrom": 0.046, "relaxed_positions_of_atoms_that_moved_over_0.15_angstrom": {"Ga9": [1.62, 1.68, 6.23], "In16": [2.6, 9.24, 7.97], "O35": [7.78, 1.64, 4.52], "O38": [3.69, 0.23, 8.57], "O73": [10.96, 2.51, 5.52], "O75": [0.9, 10.39, 8.78], "O79": [1.5, -0.15, 6.46], "O81": [8.94, 9.79, 4.26], "Zn99": [2.06, 9.4, 4.97], "Zn102": [2.09, 1.25, 9.6], "Ir105": [9.91, 0.9, 4.86]}}, {"charge": "−2", "unpaired_electrons": 0, "carriers": "on or beside the defect", "formation_energy_in_r2scan_ev": 9.56, "correction_included_in_hse06_ev": 0.25, "bonds_of_the_added_Ir": "O at 2.02, O at 2.09, O at 2.10, O at 2.11, Ga at 2.51 Å", "other_minima": [{"uncorrected_energy_over_this_in_hse06_ev": 0.31, "unpaired_electrons": 2, "carriers": "some away from the defect"}], "unpaired_electrons_tried_in_either_method": [0, 2, 4], "starts": {"HSE06": 2, "r²SCAN": 17}, "largest_force_ev_per_angstrom": 0.048, "relaxed_positions_of_atoms_that_moved_over_0.15_angstrom": {"Ga9": [1.42, 1.45, 6.05], "Ga10": [1.56, 4.22, 7.42], "In22": [9.66, 1.7, 0.98], "In24": [11.06, 9.54, 10.46], "O35": [7.69, 1.69, 4.54], "O37": [9.1, 0.56, 6.84], "O38": [3.77, 0.15, 8.74], "O40": [9.24, 10.76, 10.07], "O41": [10.65, 9.78, 1.52], "O42": [1.61, 2.41, 7.71], "O45": [4.05, 9.55, 4.87], "O73": [10.9, 2.74, 5.45], "O75": [0.89, 10.39, 8.82], "O78": [7.14, 5.26, 3.0], "O79": [1.74, -0.38, 6.59], "O86": [5.84, 1.22, 6.42], "Zn93": [0.28, 3.33, 3.41], "Zn95": [10.71, 10.22, 7.19], "Zn97": [4.25, 2.56, 6.25], "Zn98": [8.92, 9.85, 2.4], "Zn99": [2.11, 9.31, 4.97], "Ir105": [10.07, 0.95, 5.02]}}]}